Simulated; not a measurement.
{"formula": "Dy3O4Br", "space_group": "Cmcm", "property": "relaxed structure and formation energy", "method": {"name": "r²SCAN", "program": "our DFT code", "known_error": "On compounds of trivalent lanthanides with 4f in the core in our tests, it missed measured volumes by 1.5% and five formation enthalpies by 0.1 eV per atom on average. Its competing phases and elements may have used any of our builds. Put on one zero, their energies agreed within 0.13 meV per atom in nine of ten, but about one magnetic run in fifty ended in another state."}, "notes": ["A learned potential took the relaxation's first steps, and DFT finished it. No distortion of lower symmetry was looked for, except any that an order of spins or orbitals brings, so the crystal may be unstable against one.", "The hull is built from a list of measured and predicted phases of these elements, in the same method. Most of those were relaxed by a learned potential and then loosely by DFT, which in a few left the potential's cell as it was.", "A label such as Dy1 counts that element's sites, in the structure's order.", "Our list of phases has no other structure of this formula, so none was compared.", "Dy is calculated as trivalent, with its 4f electrons held in the core, so their moment and levels are left out. Its PAW file is pslibrary's, regenerated with an added f projector that was set by agreement with VASP.", "Holding 4f in the core leaves false steps in formation energy from one lanthanide to the next. In our tests against measurement, and relative to La₂O₃, the sesquioxides in plain r²SCAN are bound too weakly by 0.4 eV for each Pr, 0.25 for Nd and 0.1 for Sm, and too strongly by up to 0.1 for Tb to Er and 0.2 for Tm. Gd's and Lu's, with 4f in the valence, are 0.15 and 0.2 too weak on that scale. The steps are smaller in alloys. The energy above the hull mostly cancels these steps. A frozen 4f shell overstates the lanthanides' contraction. In our r²SCAN tests against measured cells, insulators' volumes were typically 2% too large with Pr or Nd and 1 to 2% too small with Dy to Tm, against 0.5% too large with Y, La or Lu.", "The gap in r²SCAN is usually too narrow, but the 4f levels that are left out, above all Pr's and Tb's, can really lie inside a wide gap, and make the real one narrower still."], "values": {"formation_energy_eV_per_atom": -3.672, "energy_above_hull_meV_per_atom": 0, "band_gap_eV": 4.86, "gap_is_direct": true, "least_direct_gap_eV": 4.86, "density_g_per_cm3": 7.62, "volume_Å3_per_atom": 17.21, "magnetic_order_without_4f_moments": "none", "dimensions_of_bonding": 3, "is_polar": false, "nearest_neighbours_Å": {"Dy–O": 2.17, "Dy–Br": 3.2}, "neighbours": {"Dy1": "5 O (1 at 2.17, 2 at 2.20 and 2 at 2.27 Å)", "Dy2": "5 O at 2.20 to 2.30 Å and 2 Br at 3.20 Å [1 more Br at 3.88 Å]", "O1": "3 Dy (1 at 2.17 and 2 at 2.20 Å)", "O2": "4 Dy (2 at 2.20 and 2 at 2.23 Å)", "O3": "4 Dy (2 at 2.26, 1 at 2.27 and 1 at 2.30 Å)", "Br": "4 Dy at 3.20 Å"}, "shortest_distances_of_other_pairs_Å": {"Dy–Dy": 3.41}, "lowest_mixture_of_other_formulas": [{"formula": "Dy2O3", "space_group": "Ia-3", "share_of_atoms": 0.625, "formation_energy_eV_per_atom": -3.911, "structure_is_from": "the Materials Project"}, {"formula": "DyOBr", "space_group": "P4/nmm", "share_of_atoms": 0.375, "formation_energy_eV_per_atom": -3.269, "structure_is_by_analogy": true}], "energy_above_that_mixture_meV_per_atom": -1}, "structure": {"cell": {"a": 4.05, "b": 11.714, "c": 11.608}, "sites": [["Dy", "4c", 0, 0.3811, 0.25], ["Dy", "8f", 0, 0.3147, 0.6031], ["O", "4c", 0, 0.5659, 0.25], ["O", "4c", 0, 0.8075, 0.25], ["O", "8f", 0, 0.2699, 0.0899], ["Br", "4a", 0, 0, 0]], "relaxed_in": "r²SCAN", "before_relaxation": {"source": "a guess, made by putting other elements into another crystal's structure, and relaxing or resizing it with learned potentials", "space_group": "Cmcm", "cell": {"a": 4.062, "b": 11.73, "c": 11.637}, "sites": [["Dy", "4c", 0, 0.3794, 0.25], ["Dy", "8f", 0, 0.3158, 0.603], ["O", "4c", 0, 0.5642, 0.25], ["O", "4c", 0, 0.8062, 0.25], ["O", "8f", 0, 0.2688, 0.0896], ["Br", "4a", 0, 0, 0]]}}, "notes_on_the_results": {"notes": ["Through its 5 O, Dy1 shares edges with 4 Dy, and corners with 6 Dy (Dy–O–Dy 129 to 134°). Through its 5 O and 2 Br, Dy2 shares edges with 8 Dy, and corners with 4 Dy.", "The formation energy is relative to hcp Dy (taken without spin, though weak 5d moments would lower that metal by about 20 meV per atom in r²SCAN with 4f frozen), O₂ molecules and solid Br₂.", "The relaxed crystal is itself among the listed phases, one built by analogy with a form of Y₃O₄Br.", "No moments survive from a start with parallel spins.", "The band gap is direct, at Γ."]}, "run_times": {"relaxation_and_ground_state": ["The learned potential PET-OMat, first guess at the structure, which DFT may not use (16 atoms): 6 s on 4 vCPUs (AMD EPYC).", "Our DFT code, r²SCAN single point, 2 runs (16 atoms): 24 s (180 k-points) and 25 s (40 k-points, spin-polarised) on 4 vCPUs (Intel Xeon).", "Our DFT code, r²SCAN relaxation (16 atoms, 40 k-points, 5 steps): 26 s on 4 vCPUs (Intel Xeon).", "Our DFT code, r²SCAN single point with band energies (16 atoms, 40 k-points, bands at 56 k-points): 10 s on 16 vCPUs (Intel Xeon).", "Our DFT code, r²SCAN single point with band energies (16 atoms, 40 k-points, bands at 4 k-points): 18 s on 4 vCPUs (Intel Xeon).", "Together these used 9.3 vCPU-minutes."]}}